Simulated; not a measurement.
{"formula": "Ni2AsS2", "space_group": "P6_3/mmc", "property": "Bader charges", "method": {"name": "r²SCAN+rVV10, with Bader's analysis of the density", "program": "our DFT code", "known_error": "In our tests on over 100 crystals, our DFT code's and VASP's mean charges of an element differed by 0.01 e in the median, and by about 0.3 e at most, in perchlorates, where our DFT code's match a calculation with all the electrons."}, "notes": ["A Bader charge is not an oxidation state: in a salt it's usually smaller, and in an alloy it also counts how the atoms share the space.", "Our own script averages the atoms' charges, and gives any maximum of the density on a bond between two like atoms of a non-metal or metalloid to those atoms.", "Electrons between the atoms, as in an electride, count as an atom's unless the density has a maximum there."], "structure": {"cell": {"a": 3.5, "c": 14.255}, "sites": [["Ni", "4e", 0, 0, 0.1593], ["As", "2c", "1/3", "2/3", 0.25], ["S", "4f", "1/3", "2/3", 0.5895]], "relaxed_in": "r²SCAN+rVV10", "starting_structure": "a calculated one from the Alexandria database"}, "values": {"mean_charges_e": {"Ni": 0.42, "As": 0.06, "S": -0.45}, "mean_basin_volumes_Å3": {"Ni": 10.1, "As": 15.6, "S": 19.9}}, "ground_state": {"method": "r²SCAN+rVV10", "program": "our DFT code", "energy_above_hull_meV_per_atom": 108, "magnetic_order": "none"}, "run_times": {"this_property": ["Our DFT code, r²SCAN+rVV10 single point with Bader charges (10 atoms, 784 k-points): 21 s on 4 vCPUs (AMD EPYC)."]}}